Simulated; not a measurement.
{"formula": "GeSbP", "space_group": "Pm", "property": "band gap under pressure", "method": {"name": "r²SCAN+rVV10, from cells of slightly less and more volume with the shape and atoms relaxed, at 0 K", "program": "dft", "known_error": "In our tests of r²SCAN on nine mostly stiff crystals without moments, the gap's dE/d ln V was on average 1.0 eV from the measured one and its dE/dP 7 meV per GPa, though a soft crystal's error per GPa can be many times that."}, "notes": ["The slopes leave out spin–orbit coupling, which can change them."], "caution": "Some of these results are doubtful; see the notes after them.", "values": {"gap_slope_with_pressure_meV_per_GPa": -46.5, "gap_slope_with_log_volume_eV": 1.63, "least_direct_gap_slope_with_log_volume_eV": 0.21, "hydrostatic_bulk_modulus_GPa": 35.1}, "structure": {"cell": {"a": 5.907, "b": 3.759, "c": 7.012, "beta": 101.31}, "sites": [["Ge", "1a", 0, 0, 0], ["Ge", "1b", 0.4553, 0.5, 0.8095], ["Sb", "1a", 0.1297, 0, 0.3887], ["Sb", "1b", 0.4925, 0.5, 0.4339], ["P", "1a", 0.5991, 0, 0.0004], ["P", "1b", 0.0549, 0.5, 0.8091]], "relaxed_in": "r²SCAN+rVV10", "starting_structure": "a calculated one from the Alexandria database"}, "ground_state": {"method": "r²SCAN+rVV10", "program": "dft", "energy_above_hull_meV_per_atom": 82, "band_gap_eV": 0.28, "band_gap_with_spin_orbit_eV": 0.22, "magnetic_order": "none"}, "notes_on_the_results": {"notes": ["With 1% less and more volume (steps of 0.01 in ln V), and the shape and atoms relaxed, the pressure changes by +0.36 and −0.34 GPa, which is a bulk modulus of 35.1 GPa. Each 1% of volume changes a by 0.38%, b by 0.18% and c by 0.49%, and the angles too.", "The r²SCAN+rVV10 gap changes by −16 meV when squeezed and by +17 meV when stretched, so dE/d ln V is 1.63 eV and dE/dP is −46.5 meV per GPa.", "The least direct gap changes by −1 meV when squeezed and by +3 meV when stretched, so its dE/d ln V is 0.21 eV and its dE/dP is −6.0 meV per GPa. The two sides differ, so that slope is rough.", "A slope of under 1 eV in the volume is within the method's error, so even its sign is unsure.", "The remaining notes are on the crystal's structure and ground state.", "In r²SCAN+rVV10, a gap as narrow as this crystal's is often half the real one, or less."]}, "run_times": {"this_property": ["r²SCAN+rVV10 relaxation in a fixed cell, 7 runs (6 atoms, 252 k-points): from 8 s (3 steps) to 33 s (5 steps) on 16 vCPUs (Intel Xeon), summing to 2.2 min.", "r²SCAN+rVV10 single point with band energies, 3 runs (6 atoms, bands at 232 k-points): from 10 s (150 k-points) to 12 s (144 k-points) on 16 vCPUs (Intel Xeon), summing to 33 s.", "Together these used 45 vCPU-minutes."]}}